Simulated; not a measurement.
{"formula": "Y2NiRh3Ge4", "space_group": "P-4m2", "property": "orbital make-up of the electronic states", "method": {"name": "r²SCAN, with Löwdin's projections of the states", "program": "our DFT code", "known_error": "In our tests on 61 crystals, our DFT code and VASP agreed within 0.05 eV on a centre and 1 point on a share nine times in ten, but another choice of orbitals often changes a share by 10 to 60% of itself, and typically moves a centre by 0.1 eV, or by 0.3 for an early metal's d and 0.7 for a metal's p."}, "notes": ["Our DFT code projects the states on free atoms' orbitals, made orthogonal by Löwdin's method, and our own script averages over energy, so counts and shares are approximate.", "A shell's centre is the mean energy of the middle 80% of its filled states, over all its element's atoms, and its marks are the means around their 10% and 90% points. Its count includes its share of the bonds, so a formally empty shell has one too.", "Energies are from the Fermi level, and states are counted down to −12 eV, or −17 for Y 4d, Ge 4s and Ge 4p. A shell may have gaps between its marks, so its centre is a mean and needn't be a level. Weight in a distant band can pull a mark far out, and the centre too.", "Densities of states are of both spins, and are converged to about 5%, except beside narrow peaks and in dips. Those at the Fermi level are averaged over about 0.1 eV, so beside a steep edge they take in its tail.", "The rest of the states lies in shells that aren't named, such as most elements' outer s, or in no orbital, as between the atoms. Most metals' empty p shells aren't projected on, so their neighbours' counts and shares take in part of that weight.", "The d shell of Y is wide enough to take in part of the neighbours' states, so its weight in the filled states and at the Fermi level can be too high.", "The remaining notes are on the crystal's structure and ground state.", "r²SCAN can give a metal moments that are too large, or that the real one lacks, and can choose the wrong order."], "caution": "The crystal's structure or ground state is in some doubt; see the notes after the results.", "values": {"filled_shells": {"Y 4d": {"electrons_per_atom": 2.0, "centre_eV": -2.83, "lower_mark_eV": -8.3, "upper_mark_eV": -0.4}, "Ni 3d": {"electrons_per_atom": 8.8, "centre_eV": -2.35, "lower_mark_eV": -3.8, "upper_mark_eV": -1.2}, "Rh 4d": {"electrons_per_atom": 8.4, "centre_eV": -3.15, "lower_mark_eV": -5.2, "upper_mark_eV": -1.4}, "Ge 4s": {"electrons_per_atom": 1.3, "centre_eV": -9.69, "lower_mark_eV": -11.2, "upper_mark_eV": -5.0}, "Ge 4p": {"electrons_per_atom": 2.9, "centre_eV": -3.9, "lower_mark_eV": -6.5, "upper_mark_eV": -1.2}}, "states_at_the_fermi_level_per_eV_per_atom": 0.45, "mean_states_per_eV_per_atom_in_ranges_from_the_fermi_level": {"−1.5 to 0 eV": 0.5, "−0.3 to 0 eV": 0.39, "0 to 0.3 eV": 0.54, "0 to 1.5 eV": 0.48}, "shares_at_the_fermi_level_percent": {"Rh 4d": 30, "Y 4d": 26, "Ge 4p": 21, "Ni 3d": 14, "Ge 4s": 2, "the rest": 6}, "states_at_the_fermi_level_per_eV_per_atom_of_its_element": {"Y 4d": 0.59, "Ni 3d": 0.64, "Rh 4d": 0.46, "Ge 4s": 0.026, "Ge 4p": 0.23}}, "structure": {"cell": {"a": 4.089, "c": 10.219}, "sites": [["Y", "2g", 0, 0.5, 0.2464], ["Ni", "1a", 0, 0, 0], ["Rh", "1b", 0.5, 0.5, 0], ["Rh", "1c", 0.5, 0.5, 0.5], ["Rh", "1d", 0, 0, 0.5], ["Ge", "2g", 0, 0.5, 0.63], ["Ge", "2g", 0, 0.5, 0.8752]], "relaxed_in": "r²SCAN", "starting_structure": "a calculated one, made by putting other elements into a structure from the Materials Project or the Crystallography Open Database and relaxing it with the learned potential PET-OMat"}, "ground_state": {"method": "r²SCAN", "program": "our DFT code", "energy_above_hull_meV_per_atom": 19, "magnetic_order": "ferromagnetic", "kind_of_order_is_decided_in_this_method": false}, "notes_on_the_results": {"notes": ["Within 1.5 eV of the Fermi level the density of states, per eV and atom and averaged over about 0.1 eV, is highest (0.79) at the lower end of that range. Within 1.5 eV of the Fermi level it is lowest (0.28) at the upper end of that range.", "The remaining notes are on the crystal's structure and ground state.", "The magnetic order is undecided, since the lowest states are too close to rank with confidence."]}, "run_times": {"this_property": ["Our DFT code, r²SCAN single point with density of states (10 atoms, 324 k-points, 1,792-point k-mesh for the density of states, spin-polarised): 73 s on 16 vCPUs (AMD EPYC)."]}}